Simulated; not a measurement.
{"material": "amorphous Ti₀.₈Hf₀.₂O₂ on 4H-SiC", "family": "amorphous insulators on GaN and silicon carbide", "design": {"channel": "4H-SiC", "host": "Ti", "guest": "Hf", "share": 0.2, "nitrogen": 0}, "what": "one cell of amorphous Ti₀.₈Hf₀.₂O₂", "formula": "Hf7Ti28O70", "method": "Quenched from the melt with the learned potential PET-MAD, which also gave the vibrations, and relaxed with its cell in r²SCAN (our DFT code). The gap with vibrations is from one snapshot, so its difference from the gap at rest is noisy. A gap is at Γ. It passes over one filled level for every 20 anions, and up to as many empty ones that are spread over fewer than ten atoms. The number of empty levels that are passed over is 0 in r²SCAN, 0 in HSE06, and in dielectric-dependent PBE0 0 at rest and 1 in the snapshot. So those four gaps may not all end on the same level. With no empty level passed over in each, and the same filled ones, the gaps would be 3.30, 4.51, 4.94 and 4.44 eV. Our DFT code is version 0.2.0, and VASP is version 6.6.1, in our patched build r10. PET-MAD gives forces in two ways, as the gradient of its energy and by a quicker direct prediction, which needn't agree with it. This cell was quenched with the gradient, and the glasses in the method's own check against measurements with the direct forces. The optical permittivity is from r²SCAN in VASP.", "check_against_measurements": {"summary": "Barriers for holes were compared with 18 photoemission values from three groups, mostly of simple oxides on GaN. A change of insulator within one group's values was 0.63 eV off, against 1.03 eV for predicting no change, but among the metal oxides alone it was hardly better than predicting no change. Barriers for electrons failed the same check (1.6 eV off, no better than no change), and oxynitrides, the interface's own dipole and the other properties are unchecked.", "properties": {"barrier for holes": {"bar": "missed, with an error in a change of 0.63 eV, where 0.5 was allowed and predicting no change gives 1.03", "least_change_taken_as_resolved": "0.65 eV"}}, "failed": {"barrier for electrons": "an error in a change of 1.63 eV, against a bar of 0.50 and 1.60 for predicting no change"}}, "known_limit": "Against 12 measured cases on GaN and SiC, ten of this method's conduction edges were within about 0.8 eV, as often high as low. MgO's was about 3 eV too low, and that of an oxide of Al and Ti 1.5 eV too high. So a change in the barrier for electrons between insulators was no better than predicting none.", "caveats": ["By our own rule, a cell is partly crystallised if its cations' strongest Bragg peak is over half a perfect crystal's. Glassy ones have 0.15 to 0.4 of it, and some lie between.", "The hybrid's gaps of these glasses can miss those of real films by about 2 eV either way. Silica's is 9.9 eV against a measured 8.9 (Afanas'ev and Stesmans, 2000), and MgO's barriers on GaN are 2.3 eV for holes and 0.1 for electrons, against a measured 1.2 and 2.8 (Supardan and colleagues, 2019)."], "quench_ps": 13.8, "partly_crystallised": false, "density_g_cm3": 4.513, "optical_permittivity_zz": 4.643, "gap_ev": {"r2scan": 3.3, "hse06": 4.515, "dielectric_dependent_pbe0": 4.945, "dielectric_dependent_pbe0_with_vibrations": 4.583}, "cations": {"Hf": {"anions_around": 6.571, "median_bond_angstrom": 2.115}, "Ti": {"anions_around": 5.393, "median_bond_angstrom": 1.933}}, "largest_force_left_ev_angstrom": 0.039, "structure_from_learned_potential": {"lattice_angstrom": [[11.063, 0.0, 0.0], [0.0, 11.063, 0.0], [0.0, 0.0, 11.063]], "sites_fractional": [["O", 0.0916, 0.6141, 0.3113], ["O", 0.9374, 0.116, 0.9276], ["O", 0.2816, 0.4399, 0.6832], ["O", 0.7075, 0.2027, 0.9655], ["O", 0.4742, 0.3849, 0.5415], ["O", 0.0542, 0.1453, 0.1487], ["O", 0.3586, 0.3749, 0.94], ["Ti", 0.875, 0.8372, 0.4751], ["Ti", 0.8849, 0.3309, 0.4333], ["O", 0.5093, 0.78, 0.9013], ["Ti", 0.765, 0.0587, 0.9294], ["O", 0.7578, 0.4229, 0.5672], ["O", 0.142, 0.7042, 0.1215], ["Ti", 0.8423, 0.6003, 0.0559], ["Ti", 0.3928, 0.4662, 0.3704], ["O", 0.9893, 0.2033, 0.3906], ["Ti", 0.2572, 0.469, 0.8515], ["O", 0.6097, 0.42, 0.9073], ["O", 0.8232, 0.9966, 0.0819], ["O", 0.0042, 0.863, 0.7584], ["Ti", 0.1043, 0.7943, 0.2632], ["Ti", 0.9978, 0.0254, 0.0633], ["Ti", 0.8816, 0.9723, 0.7004], ["O", 0.1733, 0.5887, 0.919], ["O", 0.3313, 0.5564, 0.2415], ["O", 0.3642, 0.8906, 0.4625], ["Ti", 0.7435, 0.5845, 0.5983], ["O", 0.8732, 0.2227, 0.5638], ["O", 0.6086, 0.5582, 0.7119], ["O", 0.1843, 0.0064, 0.6138], ["Hf", 0.4546, 0.1765, 0.1942], ["O", 0.9891, 0.8987, 0.1978], ["O", 0.1024, 0.9222, 0.9781], ["O", 0.035, 0.7963, 0.428], ["Ti", 0.0466, 0.1282, 0.541], ["O", 0.1411, 0.5865, 0.5729], ["Hf", 0.1626, 0.9753, 0.7981], ["O", 0.4199, 0.7351, 0.6418], ["O", 0.5051, 0.7845, 0.3322], ["Hf", 0.1325, 0.2495, 0.275], ["O", 0.8588, 0.7034, 0.1823], ["O", 0.1922, 0.131, 0.8927], ["O", 0.6338, 0.1873, 0.5456], ["Ti", 0.2601, 0.2478, 0.0003], ["Ti", 0.558, 0.2742, 0.9406], ["Ti", 0.4601, 0.651, 0.2028], ["Hf", 0.5383, 0.0489, 0.7273], ["O", 0.7531, 0.0879, 0.7431], ["O", 0.226, 0.7981, 0.8339], ["O", 0.2796, 0.1835, 0.1725], ["Ti", 0.6462, 0.4106, 0.2286], ["O", 0.7563, 0.3434, 0.33], ["Ti", 0.5151, 0.7995, 0.5134], ["Ti", 0.0243, 0.2389, 0.8156], ["O", 0.4802, 0.3073, 0.3289], ["O", 0.7992, 0.8978, 0.8485], ["O", 0.4199, 0.1774, 0.0016], ["O", 0.7789, 0.8832, 0.3495], ["O", 0.7365, 0.4952, 0.1248], ["O", 0.6226, 0.6774, 0.5193], ["O", 0.8527, 0.6183, 0.716], ["O", 0.188, 0.373, 0.1263], ["Ti", 0.3849, 0.7891, 0.7933], ["Hf", 0.5759, 0.5933, 0.8987], ["O", 0.8866, 0.3133, 0.7899], ["O", 0.4225, 0.0864, 0.3634], ["O", 0.9956, 0.4461, 0.4913], ["O", 0.3785, 0.9581, 0.7761], ["O", 0.9587, 0.7129, 0.949], ["O", 0.8609, 0.6589, 0.4805], ["Hf", 0.7418, 0.2733, 0.6804], ["Ti", 0.5388, 0.8904, 0.0374], ["O", 0.2369, 0.3765, 0.4134], ["O", 0.7458, 0.6574, 0.9222], ["O", 0.0127, 0.3921, 0.2698], ["O", 0.1018, 0.2745, 0.634], ["O", 0.5745, 0.9251, 0.5992], ["O", 0.6651, 0.8266, 0.1055], ["Ti", 0.4946, 0.2291, 0.4875], ["O", 0.1844, 0.1272, 0.4231], ["O", 0.937, 0.9929, 0.532], ["Ti", 0.8115, 0.8593, 0.1917], ["O", 0.511, 0.5909, 0.0667], ["Ti", 0.0276, 0.6186, 0.4635], ["O", 0.2373, 0.8838, 0.2703], ["O", 0.4127, 0.8063, 0.13], ["O", 0.3806, 0.5868, 0.4735], ["O", 0.0147, 0.0906, 0.7214], ["O", 0.9748, 0.5059, 0.0592], ["Ti", 0.4051, 0.9081, 0.2836], ["Ti", 0.0905, 0.4984, 0.1717], ["Ti", 0.16, 0.4155, 0.5587], ["Ti", 0.3041, 0.0375, 0.503], ["O", 0.8101, 0.836, 0.6286], ["Hf", 0.4395, 0.5406, 0.6385], ["O", 0.3966, 0.5905, 0.8183], ["O", 0.1365, 0.3469, 0.8829], ["O", 0.4061, 0.1304, 0.6006], ["O", 0.5897, 0.0033, 0.9112], ["O", 0.5674, 0.2275, 0.7723], ["Ti", 0.1205, 0.7387, 0.9652], ["O", 0.5729, 0.3014, 0.1235], ["Ti", 0.867, 0.7498, 0.8145], ["O", 0.5496, 0.5307, 0.3012], ["O", 0.5055, 0.0041, 0.1669]]}, "structure_after_r2scan": {"lattice_angstrom": [[11.132, -0.302, -0.079], [-0.302, 11.065, 0.103], [-0.079, 0.103, 11.091]], "sites_fractional": [["O", 0.0785, 0.6099, 0.3119], ["O", 0.9469, 0.1117, 0.9212], ["O", 0.2781, 0.4474, 0.6806], ["O", 0.7316, 0.2074, 0.9636], ["O", 0.4741, 0.3911, 0.5474], ["O", 0.06, 0.1401, 0.1442], ["O", 0.3476, 0.3933, 0.9479], ["Ti", 0.8771, 0.8372, 0.474], ["Ti", 0.9001, 0.3187, 0.4121], ["O", 0.5088, 0.7822, 0.9041], ["Ti", 0.7673, 0.0585, 0.9264], ["O", 0.7396, 0.434, 0.5891], ["O", 0.1396, 0.6954, 0.1209], ["Ti", 0.8379, 0.5971, 0.0615], ["Ti", 0.3901, 0.4683, 0.3718], ["O", 0.9974, 0.1871, 0.386], ["Ti", 0.2519, 0.4779, 0.848], ["O", 0.6011, 0.4209, 0.9229], ["O", 0.8283, 0.9924, 0.0768], ["O", 0.0014, 0.8623, 0.7613], ["Ti", 0.0976, 0.7873, 0.2592], ["Ti", 0.0023, 0.0197, 0.0585], ["Ti", 0.8791, 0.9686, 0.6998], ["O", 0.1641, 0.5922, 0.9089], ["O", 0.3298, 0.5581, 0.2441], ["O", 0.3585, 0.8817, 0.4605], ["Ti", 0.7356, 0.5923, 0.6075], ["O", 0.8703, 0.2295, 0.5512], ["O", 0.6049, 0.5698, 0.7265], ["O", 0.187, 0.0057, 0.6112], ["Hf", 0.4543, 0.1746, 0.192], ["O", 0.9905, 0.8937, 0.1912], ["O", 0.1062, 0.9212, 0.9766], ["O", 0.0316, 0.7947, 0.4229], ["Ti", 0.0602, 0.1233, 0.5384], ["O", 0.1344, 0.591, 0.5714], ["Hf", 0.1628, 0.9778, 0.7971], ["O", 0.4137, 0.7393, 0.6424], ["O", 0.5053, 0.7893, 0.3339], ["Hf", 0.1364, 0.2471, 0.271], ["O", 0.8547, 0.7016, 0.1849], ["O", 0.2017, 0.1329, 0.8863], ["O", 0.6299, 0.1859, 0.554], ["Ti", 0.2626, 0.2559, 0.997], ["Ti", 0.5792, 0.2659, 0.9457], ["Ti", 0.4626, 0.6528, 0.2061], ["Hf", 0.5497, 0.0565, 0.7148], ["O", 0.7566, 0.0845, 0.7394], ["O", 0.229, 0.8065, 0.8365], ["O", 0.2829, 0.1974, 0.1671], ["Ti", 0.6419, 0.4066, 0.2418], ["O", 0.7526, 0.346, 0.3435], ["Ti", 0.5107, 0.8017, 0.5113], ["Ti", 0.0286, 0.233, 0.8125], ["O", 0.4775, 0.3052, 0.3316], ["O", 0.7989, 0.8966, 0.8467], ["O", 0.4262, 0.1923, 0.9991], ["O", 0.7835, 0.8823, 0.3473], ["O", 0.7298, 0.4953, 0.1365], ["O", 0.6017, 0.669, 0.5282], ["O", 0.8506, 0.6214, 0.7252], ["O", 0.1803, 0.3786, 0.1264], ["Ti", 0.3856, 0.7947, 0.793], ["Hf", 0.5693, 0.5942, 0.9061], ["O", 0.9001, 0.3124, 0.7821], ["O", 0.4168, 0.0722, 0.3514], ["O", 0.9923, 0.4425, 0.4883], ["O", 0.3937, 0.9607, 0.7707], ["O", 0.9583, 0.7129, 0.9558], ["O", 0.8544, 0.6585, 0.4864], ["Hf", 0.7544, 0.2756, 0.6751], ["Ti", 0.5379, 0.8901, 0.0391], ["O", 0.2326, 0.3765, 0.4105], ["O", 0.7421, 0.6586, 0.9326], ["O", 0.0095, 0.3785, 0.2708], ["O", 0.1067, 0.2728, 0.6231], ["O", 0.577, 0.9289, 0.5902], ["O", 0.6585, 0.8259, 0.1146], ["Ti", 0.4965, 0.2421, 0.4938], ["O", 0.194, 0.1255, 0.4187], ["O", 0.9414, 0.9903, 0.5318], ["Ti", 0.8112, 0.8564, 0.1903], ["O", 0.5067, 0.5905, 0.073], ["Ti", 0.018, 0.6171, 0.4652], ["O", 0.2334, 0.8785, 0.2653], ["O", 0.4099, 0.8022, 0.1297], ["O", 0.3713, 0.5843, 0.4745], ["O", 0.0198, 0.0873, 0.7159], ["O", 0.9668, 0.5025, 0.0643], ["Ti", 0.4007, 0.9047, 0.2802], ["Ti", 0.0861, 0.4973, 0.1717], ["Ti", 0.1598, 0.4217, 0.5528], ["Ti", 0.3064, 0.0301, 0.4958], ["O", 0.8044, 0.8342, 0.625], ["Hf", 0.4424, 0.5509, 0.6397], ["O", 0.3943, 0.5941, 0.8192], ["O", 0.1374, 0.3443, 0.8823], ["O", 0.4091, 0.1284, 0.5926], ["O", 0.5976, 0.0088, 0.9145], ["O", 0.5824, 0.2297, 0.7755], ["Ti", 0.1212, 0.7383, 0.9649], ["O", 0.593, 0.2859, 0.1349], ["Ti", 0.8661, 0.7495, 0.8225], ["O", 0.5463, 0.5301, 0.3062], ["O", 0.4982, 0.0049, 0.1577]]}, "run_times": ["r²SCAN and HSE06 on the channel's crystal in our DFT code (8 atoms): 8 s on 16 vCPUs (Intel Xeon).", "melt and quench of the insulator on the channel with PET-MAD, 10 runs (270 atoms): 1,122 to 3,413 s each on 16 vCPUs (AMD EPYC, Intel Xeon).", "r²SCAN relaxation of the stack in our DFT code, 10 runs (366 atoms): 233 to 692 s each on 16 vCPUs (AMD EPYC, Intel Xeon).", "melt, quench and vibrations of the glass with PET-MAD, on its energy's gradient, 6 runs (105 atoms): 3,963 to 4,126 s each on 4 vCPUs (AMD EPYC).", "r²SCAN relaxation of the glass in our DFT code, 6 runs (105 atoms): 159 to 551 s each on 16 vCPUs (AMD EPYC, Intel Xeon).", "levels of the glass in our DFT code, once with HSE06 and twice with dielectric-dependent PBE0, 6 runs (105 atoms): 315 to 553 s each on 16 vCPUs (AMD EPYC, Intel Xeon)."]}